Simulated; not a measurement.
{"series": "infrared bands: recombinative desorption, as the crystal changes (reaction: Cl* + H* → HCl(g); face: (001)-2×1; cover of the other sites: none; site: neighbouring atoms of two dimers in one row)", "what_changes": "the crystal", "about": "These values are gathered from the members' own records, and the series may have further members that aren't given here. A pair of members is compared in the methods that have both. The methods disagree on it if two put it in opposite orders, each by more than any stated margin, and it's otherwise too close to tell if one is within that margin. Signs are counted likewise. A percentage is null where the mean size is within the margin. Agreement between methods doesn't show that they're right.", "quantities": [{"quantity": "the harmonic wavenumber of the mean A–H stretch of AH, before the step, in cm⁻¹", "methods_and_checks": ["Plane-wave PAW DFT on slabs in VASP 6.6.1, with each method's force constants at its own minimum, for the atoms around the named group alone. In the quantity's name, M stands for an added group's central atom, A for one of the face's own atoms other than C, N, O or a chalcogen, and Hal for a halogen. A mean is over r²SCAN+rVV10's modes of that motion, by our code's assignment, whatever their phase or intensity, so neither it nor a highest mode need be where a member's band peaks. The other methods' modes are matched to those. Anharmonicity, which these values lack, lowers a stretch of H by about 4%, or more if it's hydrogen-bonded. Against 31 measured bands of groups on semiconductors, r²SCAN+rVV10's wavenumbers (with anharmonicity for stretches of H, and otherwise harmonic) are a median 0.6% off, or 12 cm⁻¹, with 12 too high. 30 are within 6%, and the worst is 7% off. Of 23 differences of 20 cm⁻¹ or more between like bands, 23 have the right sign, and their median error is 30%. That passed our marks, which were a median of 2.5%, nine in ten within 6%, four signs in five, and differences to 50%."], "members": [{"member": "Si₀.₂₅Ge₀.₇₅, at neighbouring atoms of two dimers in one row (Si–Cl and Si–H)", "note": "Here it's the mean Si–H stretch of SiH on two Ge and Si.", "r²SCAN+rVV10": 2171.0, "rev-vdW-DF2": 2089.0, "PBEsol": 2103.0}, {"member": "Si₀.₇₅Ge₀.₂₅, at neighbouring atoms of two dimers in one row (Si–Cl and Si–H)", "note": "Here it's the mean Si–H stretch of SiH on three Si.", "r²SCAN+rVV10": 2178.0, "rev-vdW-DF2": 2100.0, "PBEsol": 2109.0}], "agreement": {"margin": 10.0, "all methods": {"on_each_member's_sign": {"agree": 2, "disagree": 0}, "on_each_pair's_order": {"agree": 0, "disagree": 0, "too_close_to_tell": 1}}, "rev-vdW-DF2 against r²SCAN+rVV10": {"on_each_member's_sign": {"agree": 2, "disagree": 0}, "on_each_pair's_order": {"agree": 0, "disagree": 0, "too_close_to_tell": 1}, "mean_difference": -80.0, "mean_absolute_difference_as_percent_of_the_mean_size": 3.7, "mean_absolute_difference_in_changes_between_members_as_percent_of_their_mean_size": null}, "PBEsol against r²SCAN+rVV10": {"on_each_member's_sign": {"agree": 2, "disagree": 0}, "on_each_pair's_order": {"agree": 0, "disagree": 0, "too_close_to_tell": 1}, "mean_difference": -68.5, "mean_absolute_difference_as_percent_of_the_mean_size": 3.2, "mean_absolute_difference_in_changes_between_members_as_percent_of_their_mean_size": null}}}, {"quantity": "the harmonic wavenumber of the highest heavy-atom stretch of Hal on A, before the step, in cm⁻¹", "methods_and_checks": ["Plane-wave PAW DFT on slabs in VASP 6.6.1, with each method's force constants at its own minimum, for the atoms around the named group alone. In the quantity's name, M stands for an added group's central atom, A for one of the face's own atoms other than C, N, O or a chalcogen, and Hal for a halogen. A mean is over r²SCAN+rVV10's modes of that motion, by our code's assignment, whatever their phase or intensity, so neither it nor a highest mode need be where a member's band peaks. The other methods' modes are matched to those. Anharmonicity, which these values lack, lowers a stretch of H by about 4%, or more if it's hydrogen-bonded. Against 31 measured bands of groups on semiconductors, r²SCAN+rVV10's wavenumbers (with anharmonicity for stretches of H, and otherwise harmonic) are a median 0.6% off, or 12 cm⁻¹, with 12 too high. 30 are within 6%, and the worst is 7% off. Of 23 differences of 20 cm⁻¹ or more between like bands, 23 have the right sign, and their median error is 30%. That passed our marks, which were a median of 2.5%, nine in ten within 6%, four signs in five, and differences to 50%."], "members": [{"member": "Si₀.₂₅Ge₀.₇₅, at neighbouring atoms of two dimers in one row (Si–Cl and Si–H)", "note": "Here it's the highest heavy-atom stretch of Cl on Si.", "r²SCAN+rVV10": 501.0, "rev-vdW-DF2": 470.0, "PBEsol": 490.0}, {"member": "Si₀.₇₅Ge₀.₂₅, at neighbouring atoms of two dimers in one row (Si–Cl and Si–H)", "note": "Here it's the highest heavy-atom stretch of Cl on Si.", "r²SCAN+rVV10": 507.0, "rev-vdW-DF2": 478.0, "PBEsol": 495.0}], "agreement": {"margin": 10.0, "all methods": {"on_each_member's_sign": {"agree": 2, "disagree": 0}, "on_each_pair's_order": {"agree": 0, "disagree": 0, "too_close_to_tell": 1}}, "rev-vdW-DF2 against r²SCAN+rVV10": {"on_each_member's_sign": {"agree": 2, "disagree": 0}, "on_each_pair's_order": {"agree": 0, "disagree": 0, "too_close_to_tell": 1}, "mean_difference": -30.0, "mean_absolute_difference_as_percent_of_the_mean_size": 6.0, "mean_absolute_difference_in_changes_between_members_as_percent_of_their_mean_size": null}, "PBEsol against r²SCAN+rVV10": {"on_each_member's_sign": {"agree": 2, "disagree": 0}, "on_each_pair's_order": {"agree": 0, "disagree": 0, "too_close_to_tell": 1}, "mean_difference": -11.5, "mean_absolute_difference_as_percent_of_the_mean_size": 2.3, "mean_absolute_difference_in_changes_between_members_as_percent_of_their_mean_size": null}}}]}